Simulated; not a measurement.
{"formula": "Sc6Si2AsSe3", "space_group": "C2/m", "property": "relaxed structure and formation energy", "method": {"name": "r²SCAN", "program": "dft", "known_error": "On compounds other than oxides and halides in our tests, it missed measured formation enthalpies by 0.06 eV per atom and volumes by 1.6% on average. Its competing phases and elements may have used any of our builds. Put on one zero, their energies agreed within 0.13 meV per atom in nine of ten, but about one magnetic run in fifty ended in another state."}, "notes": ["A learned potential took the relaxation's first steps, and DFT finished it. No distortion of lower symmetry was looked for, except any that an order of spins or orbitals brings, so the crystal may be unstable against one.", "The hull is built from a list of measured and predicted phases of these elements, in the same method. Most of those were relaxed by a learned potential and then loosely by DFT, which in a few left the potential's cell as it was.", "In our tests the cohesive energies of 22 transition metals missed by 0.4 eV per atom on average, and a compound carries its elements' errors in proportion.", "The states at the Fermi level are averaged over about 0.1 eV.", "A label such as Sc1 counts that element's sites, in the structure's order.", "The formation energy is relative to hcp Sc (ferromagnetic in r²SCAN, unlike the real metal; the moments lower that metal by about 40 meV per Sc atom), diamond Si, black As (not its usual form) and trigonal Se.", "Our list of phases has no other structure of this formula, so none was compared."], "values": {"formation_energy_eV_per_atom": -1.487, "energy_above_hull_meV_per_atom": 20, "cohesive_energy_eV_per_atom": 5.15, "band_gap_eV": 0.0, "states_at_fermi_level_per_eV_per_atom": 0.2, "unenhanced_sommerfeld_coefficient_mJ_per_K2_per_mol_of_atoms": 0.48, "density_g_per_cm3": 4.28, "volume_Å3_per_atom": 20.61, "magnetic_order": "none", "dimensions_of_bonding": 3, "is_polar": false, "nearest_neighbours_Å": {"Sc–Si": 2.65, "Sc–As": 2.7, "Sc–Se": 2.79}, "neighbours": {"Sc1": "2 Si at 2.68 Å, 1 As at 2.71 Å and 3 Se at 2.80 Å", "Sc2": "3 Si at 2.69 Å and 3 Se (1 at 2.79 and 2 at 2.80 Å)", "Sc3": "1 Si at 2.65 Å, 2 As at 2.70 Å and 3 Se (2 at 2.79 and 1 at 2.81 Å)", "Si": "6 Sc (1 at 2.65, 2 at 2.68 and 3 at 2.69 Å) [octahedron]", "As": "6 Sc (4 at 2.70 and 2 at 2.71 Å) [AsSc₆ octahedron, angles 87 to 93°]", "Se1 and Se2": "6 Sc at 2.79 to 2.81 Å [SeSc₆ octahedron, angles 86 to 93°]"}, "shortest_distances_of_other_pairs_Å": {"Sc–Sc": 3.73, "Si–Si": 3.84}, "lowest_mixture_of_other_formulas": [{"formula": "Sc3SiSe2", "space_group": "C2/c", "share_of_atoms": 0.5, "formation_energy_eV_per_atom": -1.545, "structure_is_from": "Alexandria"}, {"formula": "Sc2AsSe", "space_group": "P6_3/mmc", "share_of_atoms": 0.333, "formation_energy_eV_per_atom": -1.767, "structure_is_from": "Alexandria"}, {"formula": "ScSi", "space_group": "Cmcm", "share_of_atoms": 0.167, "formation_energy_eV_per_atom": -0.87, "structure_is_from": "the Materials Project"}], "energy_above_that_mixture_meV_per_atom": 20}, "structure": {"cell": {"a": 16.95, "b": 3.859, "c": 7.794, "beta": 103.98}, "sites": [["Sc", "4i", 0.1649, 0, 0.0955], ["Sc", "4i", 0.1695, 0, 0.576], ["Sc", "4i", 0.4943, 0, 0.7549], ["Si", "4i", 0.3329, 0, 0.6656], ["As", "2a", 0, 0, 0], ["Se", "2c", 0, 0, 0.5], ["Se", "4i", 0.3347, 0, 0.1652]], "relaxed_in": "r²SCAN", "before_relaxation": {"source": "a calculated one from the Alexandria database", "space_group": "C2/m", "cell": {"a": 16.95, "b": 3.859, "c": 7.802, "beta": 103.98}, "sites": [["Sc", "4i", 0.1652, 0, 0.0953], ["Sc", "4i", 0.1693, 0, 0.5764], ["Sc", "4i", 0.4944, 0, 0.7542], ["Si", "4i", 0.3327, 0, 0.6652], ["As", "2a", 0, 0, 0], ["Se", "2c", 0, 0, 0.5], ["Se", "4i", 0.3348, 0, 0.1653]]}}, "notes_on_the_results": {"notes": ["Through its 1 As and 3 Se, Sc1 shares edges with 5 Sc, and corners with 10 Sc (Sc–As/Se–Sc 86 to 180°). Through its 3 Se, Sc2 shares edges with 3 Sc, and corners with 9 Sc (Sc–Se–Sc 86 to 180°). Through its 2 As and 3 Se, Sc3 shares edges with 8 Sc, and corners with 9 Sc (Sc–As/Se–Sc 87 to 180°). That count leaves out Si.", "No lower state came from starting with parallel spins."]}, "run_times": {"relaxation_and_ground_state": ["The learned potential PET-MAD, first guess at the structure, which DFT may not use (12 atoms): 15 s on 4 vCPUs (AMD EPYC).", "r²SCAN single point, 2 runs (12 atoms): 12 s (135 k-points, light settings) and 14 s (36 k-points, spin-polarised) on 4 vCPUs (AMD EPYC).", "r²SCAN single point, 3 runs (12 atoms): from 7 s (135 k-points, spin-polarised, light settings) to 13 s (405 k-points) on 16 vCPUs (AMD EPYC), summing to 31 s.", "r²SCAN relaxation (12 atoms, 160 k-points, 5 steps): 15 s on 16 vCPUs (AMD EPYC).", "r²SCAN single point with band energies (12 atoms, 200 k-points, bands at 282 k-points): 15 s on 16 vCPUs (AMD EPYC).", "Together these used 19 vCPU-minutes."]}}